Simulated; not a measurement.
{"formula": "Ta3W2Rh", "space_group": "P4/mmm", "property": "relaxed structure and formation energy", "method": {"name": "r²SCAN", "program": "dft", "known_error": "On alloys and other crystals with few anions or none in our tests, it missed measured formation enthalpies by 0.05 eV per atom and volumes by 1.5% on average. Its competing phases and elements may have used any of our builds. Put on one zero, their energies agreed within 0.13 meV per atom in nine of ten, but about one magnetic run in fifty ended in another state."}, "notes": ["A learned potential took the relaxation's first steps, and DFT finished it. No distortion of lower symmetry was looked for, except any that an order of spins or orbitals brings, so the crystal may be unstable against one.", "The values with spin–orbit coupling rest on a further run, with no atom moved. All the others leave it out.", "The hull is built from a list of measured and predicted phases of these elements, in the same method. Most of those were relaxed by a learned potential and then loosely by DFT, which in a few left the potential's cell as it was.", "In our tests the cohesive energies of 22 transition metals missed by 0.4 eV per atom on average, and a compound carries its elements' errors in proportion.", "The states at the Fermi level are averaged over about 0.1 eV.", "A label such as Ta1 counts that element's sites, in the structure's order.", "The formation energy is relative to bcc Ta, bcc W and fcc Rh.", "Our list of phases has no other structure of this formula, so none was compared."], "values": {"formation_energy_eV_per_atom": -0.238, "energy_above_hull_meV_per_atom": 31, "cohesive_energy_eV_per_atom": 7.78, "band_gap_eV": 0.0, "states_at_fermi_level_per_eV_per_atom": 0.72, "unenhanced_sommerfeld_coefficient_mJ_per_K2_per_mol_of_atoms": 1.69, "density_g_per_cm3": 16.95, "volume_Å3_per_atom": 16.55, "magnetic_order": "none", "formation_energy_with_spin_orbit_eV_per_atom": -0.24, "band_gap_with_spin_orbit_eV": 0.0, "states_at_fermi_level_with_spin_orbit_per_eV_per_atom": 0.69, "dimensions_of_bonding": 3, "is_polar": false, "nearest_neighbours_Å": {"Ta–W": 2.75, "Ta–Rh": 2.79}, "neighbours": {"Ta1": "8 W at 2.80 Å and 6 Ta (2 at 3.18 and 4 at 3.22 Å)", "Ta2": "4 W at 2.75 Å, 4 Rh at 2.79 Å and 6 Ta (1 at 3.18, 1 at 3.21 and 4 at 3.22 Å)", "W": "8 Ta (4 at 2.75 and 4 at 2.80 Å), 1 Rh at 3.15 Å and 5 W (4 at 3.22 and 1 at 3.27 Å)", "Rh": "8 Ta at 2.79 Å, 2 W at 3.15 Å and 4 Rh at 3.22 Å"}, "lowest_mixture_of_other_formulas": [{"formula": "TaW2", "space_group": "I4/mmm", "share_of_atoms": 0.5, "formation_energy_eV_per_atom": -0.119, "structure_is_from": "OQMD"}, {"formula": "Ta3Rh", "space_group": "Pm-3n", "share_of_atoms": 0.4, "formation_energy_eV_per_atom": -0.364, "structure_is_by_analogy": true}, {"formula": "TaRh2", "space_group": "I4_1/amd", "share_of_atoms": 0.1, "formation_energy_eV_per_atom": -0.633, "structure_is_from": "our own calculations"}], "energy_above_that_mixture_meV_per_atom": 31}, "structure": {"cell": {"a": 3.22, "c": 9.574}, "sites": [["Ta", "1a", 0, 0, 0], ["Ta", "2g", 0, 0, 0.3322], ["W", "2h", 0.5, 0.5, 0.1709], ["Rh", "1d", 0.5, 0.5, 0.5]], "relaxed_in": "r²SCAN", "before_relaxation": {"source": "a calculated one from the Alexandria database", "space_group": "P4/mmm", "cell": {"a": 3.243, "c": 9.609}, "sites": [["Ta", "1a", 0, 0, 0], ["Ta", "2g", 0, 0, 0.3318], ["W", "2h", 0.5, 0.5, 0.1708], ["Rh", "1d", 0.5, 0.5, 0.5]]}}, "notes_on_the_results": {"notes": ["No lower state came from starting with parallel or opposed spins."]}, "run_times": {"relaxation_and_ground_state": ["The learned potential PET-MAD, first guess at the structure, which DFT may not use (6 atoms): 13 s on 4 vCPUs (AMD EPYC).", "r²SCAN single point, 12 runs: from 6 s (6 atoms, 324 k-points, light settings) to 32 s (12 atoms, 200 k-points, spin-polarised, light settings) on 4 vCPUs (AMD EPYC), summing to 2.5 min.", "r²SCAN relaxation (6 atoms, 384 k-points, 5 steps): 14 s on 4 vCPUs (AMD EPYC).", "r²SCAN single point with band energies (6 atoms, 432 k-points, bands at 211 k-points): 16 s on 4 vCPUs (AMD EPYC).", "r²SCAN single point with density of states (6 atoms, 243 k-points, 1,944-point k-mesh for the density of states): 11 s on 4 vCPUs (AMD EPYC).", "r²SCAN+SOC single point with density of states (6 atoms, 243 k-points, 1,944-point k-mesh for the density of states): 13 s on 16 vCPUs (AMD EPYC).", "Together these used 17 vCPU-minutes."]}}